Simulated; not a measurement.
{"step": "CH3CH2I* → CH2CH2I* + H*", "covered_by": "I*, 5 in the cell, or 4.8 a nm²", "face": "Ir(111)", "about": "Part of a network of reactions for the thermal atomic layer deposition of Ir on itself. The slab was cut from the crystal at rev-vdW-DF2's lattice (a = 3.859 Å), and is 11.1 Å thick, with its lowest 67% of atoms held. In rev-vdW-DF2's tests of this slab with Cl, CO and an adatom, a finer k-mesh than the energies' moved an energy of adsorption by up to 0.02 eV (1.0%), a wider cell (where the site was the same) by 0.05 eV (2.3%), and more held layers by 0.06 eV (2.9%), where the percentages are of those energies' mean size.", "method": "Plane-wave PAW DFT in our DFT code. rev-vdW-DF2 made the structures and vibrations, from starts that learned potentials proposed, and r²SCAN+rVV10, optB88-vdW and RPBE are single points on those structures. optB88-vdW is close kin to rev-vdW-DF2, so their agreement shows little. RPBE has no dispersion, so it binds large fragments too weakly, to the slab and to each other. A star marks what is adsorbed. Energies are electronic, with no zero-point energy unless they say so. PET-MAD ran with D3 dispersion. The slab is Ir96, with its lowest 64 atoms held, in a cell of 1.03 nm² by 30 Å, with a dipole correction. Its k-mesh is 2×2 shifted for structures and 3×3 shifted for energies, which are extrapolated from a Gaussian smearing of 0.2 eV. Each energy had a search for lower electronic states. rev-vdW-DF2's also tested for a magnet, and the other methods have spin only where it found one. In a bond or a structure the slab's atoms are marked (s) and the layer's (l), and z is from the slab's highest atom under the layer alone. Atoms count as bonded within 1.22 times the sum of their covalent radii plus 0.1 Å, and hollows of different stacking aren't told apart. Wavenumbers are with the slab held still, so by the reduced mass the stretch of a bond to one of its atoms is too low, by up to about half where that atom is much the lighter. The layer is held still too, so the stretch of a heavy atom's bond to one of its light atoms can be several times too low. The layer's copies are spectators, and whatever the equation names is added to them. Every structure has that same count, which stay whole on the slab but are arranged anew, and its energy is taken against the layer alone, as its own search arranged it, which needn't be the lowest way. What is added can squeeze the spectators into the rest of a small cell, which can cost more than on a wide face at this coverage. Only a metal atom that is added, bare or in a complex, may bond to spectators, and not if one of its ligands is their like. Any other bond to one counts as another species, and so as another step. Whether such a layer would form, or last at a process's temperature, isn't tested here. Each reactant and product is at its lowest found, in a cell of its own with the whole layer.", "the_layer_alone_in_rev-vdW-DF2": {"copies_by_their_bonds": {"I to 3 Ir": 4, "I to 2 Ir": 1}}, "search": "The learned potential PET-MAD began 18 scans and 40 guesses with the bonds half made, tried tops in 112 further arrangements of the spectators, and refined the lowest. DFT tried 3 of its lowest paths, and a lower one may exist. Moves between sites, of the spectators too, are taken to be faster than the step.", "known_errors": ["Against 15 barriers of small molecules on Ru, Rh, Ir and NiAl, derived from measurements (three are those of functionals that match molecular beams, one of them RPBE), the mean absolute error was 0.41 eV (46% of the mean size) in rev-vdW-DF2, 0.50 (55%) in r²SCAN+rVV10, 0.35 (39%) in optB88-vdW and 0.16 (18%) in RPBE. On average rev-vdW-DF2 put the 7 from the gas 0.56 eV (77%) too low, the 5 splittings on the surface 0.29 eV (31%) too low and the 3 recombinations 0.28 eV (22%) too high. In rev-vdW-DF2, 29 differences between them of over 0.2 eV (0.87 on average) were 58% off, and 86% had the right sign. So rev-vdW-DF2 missed our pass mark (0.2 eV and 25%, with differences under 50% off and 85% right in sign). RPBE met it. Trends between faces are barely tested. No measured case had a halogen, a precursor or a large ligand, or was on Mo or a silicide.", "That check is of clean faces. Among spectators only two values were checked, water's binding among O on Ru and CO's barrier to burning among O on Rh (with 0.44 of a layer, against the measured 0.5), and the mean absolute error was 0.18 eV (20% of the mean size) in rev-vdW-DF2, 0.33 (37%) in r²SCAN+rVV10, 0.18 (21%) in optB88-vdW and 0.27 (30%) in RPBE. These are too few for a pass.", "A lower arrangement may exist. A fragment that is no step's reactant has seldom had such a start.", "Of 161 random states and tops on covered faces, a search twice as long from another seed found one lower by over 0.1 eV for 29 (18%), by 1.12 eV at most, and only a higher one for 25. It found one for 1 of the 2 that had none.", "In 14 random cases with no spin in the narrower cells, VASP's r²SCAN+rVV10 gave the saddles' heights over their two ends within 0.008 eV of this program's on average (1.0% of their mean size), and 0.04 eV at worst."], "outcome": "The top is a saddle that was converged on DFT's forces, with a negative curvature along its mode. DFT relaxations from its two sides gave the structures before and after it. Those could stop at 0.05 eV/Å, so either may be a shelf and no true minimum.", "top_above_the_reactants_eV": {"covered": {"rev-vdW-DF2": 0.95, "r²SCAN+rVV10": 0.93, "optB88-vdW": 1.03, "RPBE": 1.36, "range": "0.43 eV, 40% of their mean size (0.10 eV without RPBE)"}, "clean": {"rev-vdW-DF2": 0.22, "r²SCAN+rVV10": 0.23, "optB88-vdW": 0.24, "RPBE": 0.29}}, "top_above_the_free_molecule_eV": {"covered": {"rev-vdW-DF2": 0.36, "r²SCAN+rVV10": 0.17, "optB88-vdW": 0.34, "RPBE": 1.94, "range": "1.77 eV, 252% of their mean size (0.19 eV without RPBE)", "signs": "agree"}, "clean": {"rev-vdW-DF2": -0.96, "r²SCAN+rVV10": -1.19, "optB88-vdW": -0.9, "RPBE": 0.14}}, "top_above_the_products_eV": {"covered": {"rev-vdW-DF2": 0.92, "r²SCAN+rVV10": 0.98, "optB88-vdW": 0.95, "RPBE": 0.84, "range": "0.14 eV, 15% of their mean size (0.06 eV without RPBE)"}, "clean": {"rev-vdW-DF2": 0.36, "r²SCAN+rVV10": 0.48, "optB88-vdW": 0.38, "RPBE": 0.18}}, "reaction_energy_eV": {"covered": {"rev-vdW-DF2": 0.04, "r²SCAN+rVV10": -0.06, "optB88-vdW": 0.08, "RPBE": 0.52, "range": "0.58 eV, 331% of their mean size (0.14 eV without RPBE)", "signs": "differ"}, "clean": {"rev-vdW-DF2": -0.15, "r²SCAN+rVV10": -0.26, "optB88-vdW": -0.14, "RPBE": 0.1}}, "rise_of_the_top_from_the_clean_face_eV": {"rev-vdW-DF2": 1.32, "r²SCAN+rVV10": 1.36, "optB88-vdW": 1.24, "RPBE": 1.8, "range": "0.56 eV, 39% of their mean size (0.12 eV without RPBE)", "signs": "agree"}, "rates": {"about": "By transition-state theory, at kT/h over the highest in free energy of the top and the two sides, with no tunnelling, diffusion or count of equivalent paths. Where two fragments meet, a constant is per site, and is to be multiplied by both coverages. The adsorbate's atoms vibrate harmonically on a rigid slab, with imaginary modes and those under 50 cm⁻¹ raised to that, which understates the entropy of what is loosely bound. They leave out the layer's own vibrations and the entropy of its arrangements.", "°C": [200, 300, 400], "forward": {"rev-vdW-DF2_zero_point_change_to_the_top_eV": -0.14, "rev-vdW-DF2_prefactor_over_the_top_at_300_°C_per_s": "7.8e+11", "log10_rate_constant_per_s": {"rev-vdW-DF2": [3.2, 4.7, 5.8], "r²SCAN+rVV10": [3.5, 5.0, 6.0], "optB88-vdW": [2.4, 4.1, 5.3], "RPBE": [-1.2, 1.1, 2.8], "range": [4.7, 3.9, 3.2], "range_without_RPBE": [1.1, 0.9, 0.7]}}, "backward": {"rev-vdW-DF2_zero_point_change_to_the_top_eV": -0.03, "rev-vdW-DF2_prefactor_over_the_top_at_300_°C_per_s": "1.2e+13", "log10_rate_constant_per_s": {"rev-vdW-DF2": [3.6, 5.3, 6.5], "r²SCAN+rVV10": [2.9, 4.7, 6.0], "optB88-vdW": [3.3, 5.0, 6.3], "RPBE": [4.5, 6.0, 7.1], "range": [1.6, 1.3, 1.1], "range_without_RPBE": [0.7, 0.6, 0.5]}}, "from_the_gas": {"about": "Of an ideal gas that is trapped at every collision, and then either leaves or takes this step, on 15 sites a nm². It assumes a free way to where the path begins, which may be a ready hole in the layer, so the real chance may be orders of magnitude lower.", "collisions_per_site_and_s_at_10_Pa": [6500.0, 5900.0, 5400.0], "log10_chance_per_collision_if_the_way_in_is_free": {"rev-vdW-DF2": [-7.9, -7.2, -6.7], "r²SCAN+rVV10": [-5.8, -5.5, -5.3], "optB88-vdW": [-7.6, -7.0, -6.6], "RPBE": [-24.6, -21.1, -18.5], "range": [18.8, 15.6, 13.2], "range_without_RPBE": [2.1, 1.7, 1.4]}}}, "in_rev-vdW-DF2": {"apart": {"CH3CH2I*": "I to 1 Ir", "CH2CH2I*": "C to 1 Ir; I to 1 Ir", "H*": "H to 1 Ir"}, "along_the_path": {"before": {"eV_against_the_top_on_the_structures_mesh": -0.94, "parting_C1–H4_Å": 1.11, "bonded": "I to 1 Ir"}, "top": {"eV_against_the_top_on_the_structures_mesh": 0.0, "parting_C1–H4_Å": 1.53, "bonded": "C to 1 Ir; H to 1 Ir; I to 1 Ir"}, "after": {"eV_against_the_top_on_the_structures_mesh": -0.46, "parting_C1–H4_Å": 2.44, "bonded": "C to 1 Ir; H to 3 Ir; I to 1 Ir"}}, "at_the_top": {"bonds_to_the_slab_Å": {"C1–Ir(s)": [2.3], "H4–Ir(s)": [1.62], "I8–Ir(s)": [2.68]}, "own_bonds_Å": {"C1–H2": 1.1, "C1–H3": 1.09, "C1–C5": 1.5, "C5–H6": 1.1, "C5–H7": 1.09, "C5–I8": 2.22}, "bader_charge_e": 0.21, "bader_charges_e": {"C1": -0.1, "H2": 0.04, "H3": 0.05, "H4": 0.05, "C5": -0.13, "H6": 0.04, "H7": 0.04, "I8": 0.22}, "work_function_eV": {"the_layer_alone": 4.37, "with_it": 4.19}, "wavenumbers_cm-1": "759i 55 67 105 158 182 294 335 375 467 734 818 992 1009 1074 1140 1209 1377 1398 2058 2924 2974 3022 3050", "to_the_nearest_spectators_Å": ["H7–I(l) 2.77", "H3–I(l) 2.99", "I8–I(l) 3.75"], "structure_Å": "C1 0.00 0.00 2.46; H2 0.46 -0.91 2.88; H3 0.80 0.73 2.33; H4 -0.83 -0.93 1.58; C5 -1.02 0.51 3.44; H6 -0.54 0.97 4.31; H7 -1.75 -0.24 3.76; I8 -2.29 2.15 2.65; Ir(s) -0.36 -0.21 0.20; Ir(s) -1.75 2.14 0.03; I(l) -3.61 -1.75 2.36; I(l) 3.78 0.57 2.24; I(l) 1.04 3.81 2.20"}}, "notes": ["In RPBE the reactant lies above the free molecule at this structure, so barriers and rates from that state mean little there."], "run_times": ["a search for a fragment's layers with the learned potential PET-MAD (106 atoms): 1,643 s on 16 vCPUs (AMD EPYC).", "anneals by molecular dynamics, and relaxations with a learned potential, and not DFT (101 atoms): 94 s on one shared H100.", "relaxations with a learned potential, and not DFT (101 atoms): 2 s on one shared H100.", "rev-vdW-DF2 relaxation of a slab in our DFT code, 5 runs (101 atoms): 98 to 160 s each on 16 vCPUs (AMD EPYC).", "rev-vdW-DF2 single point on a slab in our DFT code, with a search for lower electronic states, 4 runs (101 to 109 atoms): 171 to 915 s each on 16 vCPUs (AMD EPYC, Intel Xeon).", "a search for a fragment's poses with the learned potential PET-MAD (104 atoms): 431 s on 16 vCPUs (AMD EPYC).", "a search for a step's saddles with the learned potential PET-MAD, 2 runs (104 to 109 atoms): 778 to 1,503 s each on 16 vCPUs (AMD EPYC).", "a search for a fragment's poses among spectators with the learned potential PET-MAD (109 atoms): 412 s on 16 vCPUs (AMD EPYC).", "rev-vdW-DF2 search for a saddle and its ends in our DFT code, with the learned potential PET-MAD choosing the steps (109 atoms): 2,441 s on 16 vCPUs (Intel Xeon).", "r²SCAN+rVV10 single point on a slab in our DFT code, with a search for lower electronic states, 2 runs (101 to 109 atoms): 255 to 346 s each on 16 vCPUs (AMD EPYC).", "optB88-vdW single point on a slab in our DFT code, with a search for lower electronic states, 2 runs (101 to 109 atoms): 100 to 345 s each on 16 vCPUs (AMD EPYC, Intel Xeon).", "RPBE single point on a slab in our DFT code, with a search for lower electronic states, 2 runs (101 to 109 atoms): 80 to 108 s each on 16 vCPUs (AMD EPYC).", "rev-vdW-DF2 force constants of an adsorbate by finite differences in our DFT code, 2 runs (109 atoms): 698 to 2,113 s each on 16 vCPUs (AMD EPYC, Intel Xeon)."]}